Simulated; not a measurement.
{"formula": "Sr2Co(CO3)F5", "space_group": "P2_1/c", "property": "electric field gradients and quadrupole couplings", "method": {"name": "r²SCAN+U (U = 2.3 eV on Co)", "program": "dft", "known_error": "In our tests on 74 crystals, none a known magnet or with a U, 83 quadrupole couplings lay typically 10% from the measured ones, but small ones can be far off, and in four salts with nearly degenerate d orbitals Fe's Mössbauer splittings were mostly 1.6 to 3 times too large."}, "notes": ["The gradients are for atoms at rest. Vzz is the tensor's principal value of largest size. A coupling is the size of eQVzz/h, for the isotope's tabulated quadrupole moment Q (Stone, IAEA, INDC(NDS)-0833, 2021). A site's number counts its element's sites in the structure's order.", "The remaining notes are on the crystal's structure and ground state.", "In a compound of low-spin Fe, Co or Ni without moments, the gap in r²SCAN+U can be too wide as well as too narrow."], "caution": "Some of these results are doubtful; see the notes after them.", "values": {"sites": {"Sr1": {"Vzz_1e21_V_per_m2": 3.49, "asymmetry": 0.75, "isotope": "87Sr", "quadrupole_coupling_size_MHz": 25.7, "highest_NQR_line_MHz": 4.09}, "Sr2": {"Vzz_1e21_V_per_m2": -2.66, "asymmetry": 0.27, "isotope": "87Sr", "quadrupole_coupling_size_MHz": 19.6, "highest_NQR_line_MHz": 3.25}, "Co": {"Vzz_1e21_V_per_m2": -1.86, "asymmetry": 0.27, "Vzz_axis": "along its bonds to F and O", "isotope": "59Co", "quadrupole_coupling_size_MHz": 18.9, "highest_NQR_line_MHz": 4.01}, "C": {"Vzz_1e21_V_per_m2": 2.94, "asymmetry": 0.15}, "O1": {"Vzz_1e21_V_per_m2": 12.4, "asymmetry": 0.83, "isotope": "17O", "quadrupole_coupling_size_MHz": 7.65, "highest_NQR_line_MHz": 2.08}, "O2": {"Vzz_1e21_V_per_m2": 12.2, "asymmetry": 0.07, "isotope": "17O", "quadrupole_coupling_size_MHz": 7.54, "highest_NQR_line_MHz": 2.26}, "O3": {"Vzz_1e21_V_per_m2": 12.3, "asymmetry": 0.98, "isotope": "17O", "quadrupole_coupling_size_MHz": 7.59, "highest_NQR_line_MHz": 2.02}, "F1": {"Vzz_1e21_V_per_m2": 9.04, "asymmetry": 0.02}, "F2": {"Vzz_1e21_V_per_m2": 12.4, "asymmetry": 0.21}, "F3": {"Vzz_1e21_V_per_m2": 12.5, "asymmetry": 0.19}, "F4": {"Vzz_1e21_V_per_m2": 11.2, "asymmetry": 0.11}, "F5": {"Vzz_1e21_V_per_m2": 12.3, "asymmetry": 0.13}}}, "structure": {"cell": {"a": 5.471, "b": 8.708, "c": 13.425, "beta": 105.57}, "sites": [["Sr", "4e", 0.1917, 0.1089, 0.4028], ["Sr", "4e", 0.1916, 0.6387, 0.4118], ["Co", "4e", 0.2983, 0.6308, 0.6667], ["C", "4e", 0.3312, 0.126, 0.6426], ["O", "4e", 0.0957, 0.1211, 0.5908], ["O", "4e", 0.3788, 0.1319, 0.7422], ["O", "4e", 0.5037, 0.1251, 0.5945], ["F", "4e", 0.0197, 0.1298, 0.9332], ["F", "4e", 0.1773, 0.0294, 0.228], ["F", "4e", 0.1676, 0.7208, 0.2349], ["F", "4e", 0.3868, 0.7158, 0.0873], ["F", "4e", 0.4094, 0.009, 0.0853]], "relaxed_in": "r²SCAN+U (U = 2.3 eV on Co)", "starting_structure": "a calculated one from the Alexandria database"}, "ground_state": {"method": "r²SCAN+U", "program": "dft", "energy_above_hull_meV_per_atom": 37, "magnetic_order": "none"}, "notes_on_the_results": {"notes": ["By Löwdin's projections, Co's d orbitals hold 7.10 electrons, and dxy + dx²−y² − (dxz + dyz)/2 − dz² is −0.07, with z along the axis of Vzz. These counts move charge from anions to cations, so they compare only between sites with like neighbours, and to about 0.03 electron. A positive imbalance makes Vzz more positive, but uneven p orbitals, which aren't counted, often outweigh it.", "Where the asymmetry is near 1, Vzz's sign and axis say little."]}, "run_times": {"this_property": ["r²SCAN+U single point with electric field gradients (48 atoms, 72 k-points): 66 s on 16 vCPUs (Intel Xeon).", "r²SCAN+U single point (48 atoms, 72 k-points): 50 s on 16 vCPUs (AMD EPYC).", "Together these used 31 vCPU-minutes."]}}